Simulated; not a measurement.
{"formula": "RbMnF3", "space_group": "Pm-3m", "property": "an insulator's onset of absorption, refractive index and limiting solar efficiency", "method": {"name": "an absorption spectrum, starting from the crystal as relaxed in r²SCAN+U (U = 1.7 eV on Mn)", "program": "Our DFT code; VASP 6.6.1", "settings": {"gap": "G0W0", "wavelength": 589, "thickness": 500}, "run_in": "r²SCAN+U", "by_quantity": ["optical gap: r²SCAN+U with independent particles and G₀W₀'s gap, where absorption reaches 1 per μm", "band gap: G₀W₀ from r²SCAN; by VASP", "birefringence: r²SCAN+U with independent particles and G₀W₀'s gap, at 589 nm; in size", "birefringence: r²SCAN+U with independent particles and G₀W₀'s gap, at long wavelengths; in size", "electronic permittivity: r²SCAN+U with independent particles and G₀W₀'s gap", "refractive index: r²SCAN+U with independent particles and G₀W₀'s gap, at 589 nm", "refractive index: r²SCAN+U with independent particles and G₀W₀'s gap, at long wavelengths"], "in_general": "Direct transitions are summed as independent particles, usually on r²SCAN's bands, and all are moved by one shift, to the chosen method's least direct gap. Excitons, local fields, phonons and spin–orbit coupling are left out. Abbe numbers are typically a quarter too high, and absorption near the edge is often only half the measured. Our DFT code gives the shifted dielectric function and the gap's transitions, from few k-points, since it interpolates by k·p theory. Our own scripts work out the absorption, indices, Kane energy and a film's limiting efficiency under NREL's ASTM G173 spectrum.", "caveats": ["A shift to G₀W₀'s gap, with no excitons to draw the absorption back down, tends to make the index and its dispersion too low, most where the gap is wide."]}, "notes": ["In a magnet one shift for all transitions is crude, and those within an ion's own shell, which colour many such crystals, are missing.", "A shift to G₀W₀'s gap, with no excitons to draw the absorption back down, tends to make the index and its dispersion too low, most where the gap is wide. Our tests of the index and the Abbe number were with HSE06's gap."], "structure": {"cell": {"a": 4.244}, "sites": [["Rb", "1a", 0, 0, 0], ["Mn", "1b", 0.5, 0.5, 0.5], ["F", "3c", 0, 0.5, 0.5]], "relaxed_in": "r²SCAN+U (U = 1.7 eV on Mn)", "starting_structure": "a calculated one from the Materials Project"}, "values": {"photon_energy_at_which_absorption_reaches_1_per_μm_in_eV": "7.83 (1.15 eV above the gap)", "height_of_the_onset_of_absorption_above_the_band_gap_in_eV": 1.15, "Kane_energy_of_the_transition_across_the_least_direct_gap_in_eV": 0.0, "spread_of_the_onset_of_absorption_between_polarisations_in_eV": 0, "absorption_coefficient_at_589_nm_in_per_μm": 0, "limiting_solar_efficiency_of_a_film_500_nm_thick_in_%": 0, "refractive_index_at_589_nm": 1.49, "refractive_index_at_589_nm_if_that_lies_below_the_direct_gap": 1.49, "long-wave_refractive_index_by_independent_particles": 1.48, "electronic_permittivity_by_independent_particles": 2.19, "birefringence_at_589_nm": 0, "birefringence_at_589_nm_if_that_lies_below_the_direct_gap": 0, "long-wave_birefringence_by_independent_particles": 0, "Abbe_number": 97.1, "band_gap_by_G₀W₀_to_which_the_spectrum_is_moved_in_eV": "6.68 (by VASP)"}, "notes_on_the_results": {"notes": ["Optical spectrum by independent particles, in our DFT code with r²SCAN+U, without excitons, local fields, phonons or spin–orbit coupling. Every transition is moved up by 2.17 eV, which makes the least direct gap the same as in VASP's G₀W₀ from r²SCAN, 6.70 eV. The band gap in VASP's G₀W₀ from r²SCAN is 6.68 eV, and without phonons nothing is absorbed between the two.", "The transition across r²SCAN+U's least direct gap is forbidden or nearly so: its Kane energy 2|p|²/m is under 0.01 eV. The first one at that point whose mean Kane energy is 1 eV or more lies 2.98 eV higher.", "Averaged over polarisations, absorption reaches 1 per μm (10⁴ cm⁻¹) at 7.83 eV, which is 1.15 eV above the band gap of 6.68 eV, and 10 per μm at 8.04 eV. At 589 nm (2.10 eV) there is none. Direct absorption that is under 1 per μm, but can still matter in a thick piece, begins at the least direct gap of 6.70 eV.", "Up to 14 eV, the mean ε₂ has peaks of 0.20 at 8.1 eV, 2.1 at 9.1 eV, 2.2 at 11.3 eV and 1.8 at 12.9 eV.", "With the ions held, the mean permittivity is 2.19 in the static limit, for a long-wave index of 1.48. At 589 nm the refractive index is 1.49. The index rises by 0.0050 from 656 to 486 nm, for an Abbe number of 97.1.", "So wide a gap takes little sunlight: a film 500 nm thick would have a limiting efficiency of 0.0%."]}, "run_times": {"this_calculation": ["Our DFT code, r²SCAN+U single point with band energies (10 atoms, 6×6×6 k-mesh, bands at 2 k-points, spin-polarised): 17 s on 4 vCPUs (Intel Xeon).", "Our DFT code, r²SCAN+U single point with independent-particle optics, 2 runs (10 atoms, 6×6×6 k-mesh, spin-polarised): 22 s (1 k-point for the optics, 31 empty bands) and 88 s (43 empty bands) on 4 vCPUs."]}}